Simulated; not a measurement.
{"material": "amorphous B₀.₉Ti₀.₁O₁.₅₅ on GaAs", "family": "amorphous insulators on silicon, germanium and other cubic channels", "design": {"channel": "GaAs", "host": "B", "guest": "Ti", "share": 0.1, "nitrogen": 0}, "what": "one periodic stack of amorphous B₀.₉Ti₀.₁O₁.₅₅ and GaAs(001), with two interfaces", "formula": "Ga48Ti6As40B56O108", "method": "A stack is periodic, with two abrupt interfaces on GaAs(001), and has no native oxide, interlayer, hydrogen or fixed charge. Both of the channel's faces end in Ga. The insulator has just enough extra anions to take the electrons of the faces' cut bonds. The insulator was melted and quenched between the faces by the learned potential PET-MAD, with every mass set to 25 u, under restraints that keep the channel whole, its back bonds free of anions, the anions apart and the film unpolarised. Then r²SCAN relaxed it for up to about eight steps at one k-point, with the channel's inner planes held, and lined up the two sides by the potentials at their atoms. The insulator's edges are medians over 6 cells of the glass alone, which PET-MAD quenched and r²SCAN relaxed. They are from PBE0 with 1/ε∞ of exact exchange, in one snapshot of PET-MAD's zero-point and 300 K vibrations. The channel's edges are HSE06's at r²SCAN's lattice, with the valence edge raised as spin–orbit coupling raises r²SCAN's. The code is our DFT code, but for the channel's lattice and spin–orbit shift and the glass's ε∞, which are VASP's.", "check_against_measurements": {"summary": "This method failed its check, against internal photoemission from one group on 12 channels and photoemission from seven groups on silicon. Between channels, a change in the insulator's conduction edge over the channel's valence edge was 0.68 eV off (root mean square), where 0.5 was allowed and predicting no change gives 0.70. A change of insulator was 0.69 eV off for electrons, against 0.64, and 0.87 for holes, against 0.92. Without silica, both were about twice as far off as predicting no change. Against internal photoemission, the conduction edges of insulators other than silica lay 0.5 eV too low on silicon, on average, and 0.5 eV too high on germanium. Barriers for holes were 0.7 eV too high on average, and Al₂O₃'s and HfO₂'s on silicon 0.9 to 2.3 eV too high. Nine of the alloy channels weren't compared, SiGe among them. The channel's gap, which the barrier for electrons subtracts, is unchecked, as are the density, the permittivity and the bonds.", "properties": {}}, "caveats": ["The potential feels no long-range field, and it sets where the ions near the interface end up, and so the interface's dipole. Melting eight pairs again in r²SCAN moved their mean barriers by up to 0.7 eV, and the standard errors leave that out.", "A stack has a gap if r²SCAN gives it over 0.3 eV at its one k-point. The others are averaged in, and the mean is unsound if they are the majority.", "By our own rule, a cell is partly crystallised if its cations' strongest Bragg peak is over half a perfect crystal's. Glassy ones have 0.15 to 0.4 of it, and some lie between.", "The hybrid's gaps of these glasses can miss those of real films by about 2 eV either way. Silica's is 9.9 eV against a measured 8.9 (Afanas'ev and Stesmans, 2000)."], "this_stack": {"electron_barrier_ev": 1.999, "hole_barrier_ev": 5.441, "r2scan_gap_at_one_k_point_ev": 1.236}, "mean_of_all_stacks": {"electron_barrier_ev": 2.68, "hole_barrier_ev": 4.761, "percent_with_a_gap": 90.0}, "partly_crystallised": false, "strongest_bragg_peak_of_the_cations": 0.152, "mean_atom_of_the_channel_faces": {"bonds_to_insulator_anions": 2.188, "bonds_to_insulator_cations": 0.0, "bonds_along_the_face": 0.0, "share_with_under_four_bonds": 0.0}, "largest_force_left_ev_angstrom": 0.203, "quench_ps": 13.8, "structure_from_learned_potential": {"lattice_angstrom": [[11.336, 0.0, 0.0], [0.0, 11.336, 0.0], [0.0, 0.0, 33.602]], "sites_fractional": [["Ga", 0.9881, 0.9771, 0.4041], ["Ga", 0.2385, 0.2568, 0.4216], ["Ga", 0.011, 0.5006, 0.4228], ["Ga", 0.2752, 0.772, 0.4289], ["Ga", 0.5157, 0.0155, 0.4167], ["Ga", 0.7309, 0.2424, 0.4198], ["Ga", 0.5256, 0.524, 0.4203], ["Ga", 0.7515, 0.7503, 0.424], ["As", 0.1237, 0.3776, 0.3769], ["As", 0.3708, 0.13, 0.3799], ["As", 0.1411, 0.8626, 0.3774], ["As", 0.3743, 0.6301, 0.3832], ["As", 0.623, 0.3779, 0.3775], ["As", 0.8705, 0.1318, 0.3765], ["As", 0.6315, 0.8751, 0.3795], ["As", 0.8727, 0.6196, 0.3825], ["Ga", 0.0019, 0.2533, 0.3358], ["Ga", 0.2537, 0.0023, 0.3369], ["Ga", 0.9987, 0.7433, 0.3383], ["Ga", 0.2527, 0.5027, 0.3381], ["Ga", 0.4959, 0.2505, 0.3372], ["Ga", 0.7496, 0.0003, 0.3359], ["Ga", 0.4996, 0.7501, 0.3386], ["Ga", 0.7514, 0.5012, 0.3373], ["As", 0.125, 0.125, 0.2952], ["As", 0.375, 0.375, 0.2952], ["As", 0.125, 0.625, 0.2952], ["As", 0.375, 0.875, 0.2952], ["As", 0.625, 0.125, 0.2952], ["As", 0.875, 0.375, 0.2952], ["As", 0.625, 0.625, 0.2952], ["As", 0.875, 0.875, 0.2952], ["Ga", 0.0, 0.0, 0.253], ["Ga", 0.25, 0.25, 0.253], ["Ga", 0.0, 0.5, 0.253], ["Ga", 0.25, 0.75, 0.253], ["Ga", 0.5, 0.0, 0.253], ["Ga", 0.75, 0.25, 0.253], ["Ga", 0.5, 0.5, 0.253], ["Ga", 0.75, 0.75, 0.253], ["As", 0.125, 0.375, 0.2109], ["As", 0.375, 0.125, 0.2109], ["As", 0.125, 0.875, 0.2109], ["As", 0.375, 0.625, 0.2109], ["As", 0.625, 0.375, 0.2109], ["As", 0.875, 0.125, 0.2109], ["As", 0.625, 0.875, 0.2109], ["As", 0.875, 0.625, 0.2109], ["Ga", 0.0, 0.25, 0.1687], ["Ga", 0.25, 0.0, 0.1687], ["Ga", 0.0, 0.75, 0.1687], ["Ga", 0.25, 0.5, 0.1687], ["Ga", 0.5, 0.25, 0.1687], ["Ga", 0.75, 0.0, 0.1687], ["Ga", 0.5, 0.75, 0.1687], ["Ga", 0.75, 0.5, 0.1687], ["As", 0.125, 0.125, 0.1265], ["As", 0.375, 0.375, 0.1265], ["As", 0.125, 0.625, 0.1265], ["As", 0.375, 0.875, 0.1265], ["As", 0.625, 0.125, 0.1265], ["As", 0.875, 0.375, 0.1265], ["As", 0.625, 0.625, 0.1265], ["As", 0.875, 0.875, 0.1265], ["Ga", 0.9999, 0.0023, 0.0845], ["Ga", 0.2534, 0.248, 0.084], ["Ga", 0.004, 0.4981, 0.084], ["Ga", 0.255, 0.7456, 0.084], ["Ga", 0.5042, 0.9935, 0.0852], ["Ga", 0.7532, 0.2463, 0.0858], ["Ga", 0.4968, 0.503, 0.082], ["Ga", 0.7502, 0.7479, 0.0834], ["As", 0.1309, 0.3751, 0.0416], ["As", 0.3783, 0.1145, 0.0437], ["As", 0.1269, 0.8767, 0.0443], ["As", 0.3606, 0.6165, 0.0392], ["As", 0.6288, 0.3665, 0.0447], ["As", 0.8783, 0.128, 0.0424], ["As", 0.6177, 0.8651, 0.0406], ["As", 0.8793, 0.6234, 0.0415], ["Ga", 0.9979, 0.2628, 0.9986], ["Ga", 0.262, 0.9839, 0.001], ["Ga", 0.0056, 0.7551, 0.0017], ["Ga", 0.203, 0.5078, 0.9871], ["Ga", 0.5214, 0.2221, 0.005], ["Ga", 0.7356, 0.0103, 0.0061], ["Ga", 0.4716, 0.7495, 0.9971], ["Ga", 0.7606, 0.4805, 0.0028], ["B", 0.2552, 0.7953, 0.6658], ["B", 0.8036, 0.4508, 0.7755], ["B", 0.1991, 0.0679, 0.7417], ["O", 0.2304, 0.1722, 0.7601], ["O", 0.6436, 0.5599, 0.9784], ["O", 0.566, 0.6445, 0.5713], ["O", 0.4521, 0.8111, 0.5603], ["B", 0.6223, 0.631, 0.9468], ["B", 0.4345, 0.3324, 0.4661], ["O", 0.7163, 0.8428, 0.5456], ["O", 0.2587, 0.4356, 0.8967], ["O", 0.8051, 0.3288, 0.4571], ["O", 0.3364, 0.4996, 0.9572], ["B", 0.1273, 0.5325, 0.8301], ["B", 0.5359, 0.2697, 0.7569], ["O", 0.9107, 0.5008, 0.6769], ["B", 0.361, 0.2871, 0.712], ["O", 0.8801, 0.8778, 0.4343], ["O", 0.8878, 0.3873, 0.9785], ["O", 0.2658, 0.2711, 0.849], ["O", 0.0634, 0.6694, 0.9061], ["B", 0.2217, 0.3741, 0.8659], ["O", 0.0885, 0.4731, 0.6431], ["O", 0.5936, 0.5865, 0.6384], ["O", 0.3617, 0.9109, 0.9052], ["O", 0.1284, 0.0733, 0.709], ["B", 0.7462, 0.6729, 0.8842], ["O", 0.0018, 0.3962, 0.4638], ["O", 0.4992, 0.661, 0.8381], ["B", 0.0298, 0.0102, 0.699], ["O", 0.5396, 0.7178, 0.9494], ["O", 0.0771, 0.5172, 0.5746], ["O", 0.4615, 0.4058, 0.9084], ["O", 0.7971, 0.94, 0.6749], ["O", 0.858, 0.9634, 0.6088], ["B", 0.6327, 0.6565, 0.4848], ["O", 0.6514, 0.775, 0.6199], ["O", 0.3432, 0.6857, 0.7636], ["B", 0.3442, 0.9474, 0.6219], ["O", 0.8732, 0.8984, 0.5052], ["O", 0.3465, 0.9755, 0.5823], ["B", 0.4218, 0.1327, 0.6569], ["O", 0.924, 0.9546, 0.9029], ["B", 0.6421, 0.6025, 0.7194], ["O", 0.2287, 0.5951, 0.8316], ["O", 0.3372, 0.3642, 0.4461], ["Ti", 0.8558, 0.8359, 0.7117], ["B", 0.5403, 0.5136, 0.6644], ["Ti", 0.3526, 0.6888, 0.8173], ["O", 0.0888, 0.8358, 0.8015], ["O", 0.6111, 0.2588, 0.9157], ["O", 0.7737, 0.0964, 0.8857], ["O", 0.6224, 0.1386, 0.4407], ["B", 0.4048, 0.9447, 0.479], ["Ti", 0.1629, 0.252, 0.8013], ["O", 0.1463, 0.7251, 0.7426], ["B", 0.0423, 0.1297, 0.4671], ["B", 0.3149, 0.477, 0.5737], ["O", 0.2354, 0.7245, 0.4786], ["Ti", 0.2125, 0.9369, 0.8107], ["O", 0.5711, 0.5148, 0.7038], ["O", 0.2453, 0.7533, 0.9218], ["B", 0.9478, 0.634, 0.9102], ["O", 0.5959, 0.8097, 0.7996], ["O", 0.1036, 0.6217, 0.4393], ["O", 0.3488, 0.9338, 0.5138], ["O", 0.6684, 0.5464, 0.5015], ["B", 0.9362, 0.6152, 0.7922], ["O", 0.8296, 0.5569, 0.7918], ["O", 0.9542, 0.7107, 0.7677], ["O", 0.0807, 0.4343, 0.9564], ["O", 0.0767, 0.4408, 0.7137], ["O", 0.7585, 0.6111, 0.7071], ["O", 0.4478, 0.2713, 0.9607], ["O", 0.3783, 0.3767, 0.5854], ["B", 0.9185, 0.1463, 0.8154], ["O", 0.3653, 0.1091, 0.8823], ["B", 0.0278, 0.4692, 0.6779], ["O", 0.1464, 0.1567, 0.4513], ["O", 0.8045, 0.1561, 0.7991], ["O", 0.2009, 0.0819, 0.8356], ["B", 0.0406, 0.7399, 0.6543], ["B", 0.5808, 0.1408, 0.6038], ["O", 0.5184, 0.429, 0.4706], ["O", 0.1289, 0.6662, 0.9742], ["B", 0.6003, 0.6702, 0.6094], ["O", 0.2679, 0.3574, 0.7054], ["O", 0.9525, 0.1975, 0.4802], ["Ti", 0.6608, 0.1085, 0.925], ["O", 0.7572, 0.3627, 0.7987], ["O", 0.5359, 0.7125, 0.5042], ["O", 0.2157, 0.0501, 0.9553], ["O", 0.4582, 0.432, 0.6524], ["B", 0.6439, 0.7749, 0.7644], ["O", 0.1261, 0.4156, 0.8438], ["O", 0.3513, 0.8578, 0.9746], ["O", 0.4413, 0.316, 0.7451], ["O", 0.6292, 0.221, 0.7691], ["B", 0.8316, 0.5141, 0.7065], ["O", 0.6217, 0.2288, 0.58], ["B", 0.6232, 0.2434, 0.5398], ["B", 0.0703, 0.5545, 0.613], ["B", 0.5198, 0.7232, 0.5441], ["O", 0.6284, 0.3581, 0.5272], ["O", 0.0115, 0.005, 0.4631], ["B", 0.1462, 0.6962, 0.934], ["O", 0.7403, 0.7463, 0.4828], ["O", 0.5051, 0.0147, 0.4741], ["O", 0.6356, 0.122, 0.9825], ["O", 0.7309, 0.8355, 0.7462], ["O", 0.9378, 0.8381, 0.9613], ["O", 0.2571, 0.5012, 0.5398], ["B", 0.61, 0.4441, 0.5008], ["B", 0.9198, 0.3116, 0.4676], ["O", 0.5975, 0.6729, 0.7476], ["O", 0.0063, 0.2128, 0.7992], ["O", 0.8681, 0.6793, 0.8842], ["O", 0.3298, 0.5485, 0.6075], ["B", 0.5945, 0.732, 0.8316], ["O", 0.1354, 0.8077, 0.6648], ["B", 0.4186, 0.0167, 0.9001], ["O", 0.9394, 0.0668, 0.8444], ["O", 0.7816, 0.9802, 0.9535], ["B", 0.7754, 0.8273, 0.5117], ["O", 0.9113, 0.5524, 0.9378], ["O", 0.3257, 0.8424, 0.8277], ["O", 0.5128, 0.1754, 0.6354], ["B", 0.1415, 0.5427, 0.5415], ["O", 0.3216, 0.8363, 0.6348], ["O", 0.3947, 0.1929, 0.6916], ["B", 0.2501, 0.144, 0.8714], ["B", 0.8828, 0.9234, 0.9402], ["O", 0.9387, 0.7481, 0.6749], ["B", 0.1461, 0.6457, 0.4765], ["B", 0.3831, 0.9051, 0.5517], ["B", 0.7384, 0.248, 0.7901], ["O", 0.0485, 0.6696, 0.6209], ["O", 0.024, 0.5741, 0.8156], ["Ti", 0.7123, 0.9044, 0.5961], ["O", 0.6171, 0.6459, 0.441], ["O", 0.2416, 0.9664, 0.7579], ["O", 0.0424, 0.1727, 0.9574], ["O", 0.3595, 0.0336, 0.6501], ["O", 0.1632, 0.167, 0.9004], ["B", 0.395, 0.4486, 0.6189], ["O", 0.6091, 0.0248, 0.5986], ["O", 0.6223, 0.1494, 0.5146], ["B", 0.8818, 0.9787, 0.6483], ["O", 0.8183, 0.4284, 0.7357], ["O", 0.3098, 0.7438, 0.6978], ["O", 0.6859, 0.6146, 0.9124], ["B", 0.321, 0.8407, 0.9341], ["O", 0.9743, 0.9384, 0.7262], ["B", 0.9174, 0.9258, 0.4698], ["B", 0.966, 0.4597, 0.9564], ["B", 0.5084, 0.3118, 0.9286], ["B", 0.0687, 0.7612, 0.7711], ["B", 0.8762, 0.039, 0.8784], ["B", 0.266, 0.7216, 0.7351], ["B", 0.1769, 0.3949, 0.7298], ["B", 0.3539, 0.4459, 0.9221], ["O", 0.1816, 0.3857, 0.7701], ["O", 0.4577, 0.222, 0.4775], ["O", 0.3746, 0.8981, 0.4425], ["O", 0.5358, 0.0233, 0.9102], ["O", 0.9858, 0.0271, 0.6611], ["O", 0.6959, 0.7304, 0.8529], ["B", 0.1413, 0.131, 0.9389], ["O", 0.0942, 0.5978, 0.5099], ["B", 0.5558, 0.1406, 0.4796]]}, "structure_after_r2scan": {"lattice_angstrom": [[11.336, 0.0, 0.0], [0.0, 11.336, 0.0], [0.0, 0.0, 33.602]], "sites_fractional": [["Ga", 0.9875, 0.9774, 0.4043], ["Ga", 0.2416, 0.2541, 0.4225], ["Ga", 0.0106, 0.5004, 0.4237], ["Ga", 0.2703, 0.7733, 0.4299], ["Ga", 0.518, 0.0138, 0.4155], ["Ga", 0.7339, 0.2417, 0.4187], ["Ga", 0.5243, 0.5197, 0.4208], ["Ga", 0.7501, 0.7479, 0.4236], ["As", 0.125, 0.3769, 0.3784], ["As", 0.3714, 0.1281, 0.3803], ["As", 0.1399, 0.8635, 0.3778], ["As", 0.3728, 0.6296, 0.385], ["As", 0.6222, 0.377, 0.3774], ["As", 0.8718, 0.1308, 0.3762], ["As", 0.6313, 0.8727, 0.3793], ["As", 0.8724, 0.6177, 0.3828], ["Ga", 0.0033, 0.2539, 0.3361], ["Ga", 0.2528, 0.0019, 0.3368], ["Ga", 0.9978, 0.7428, 0.3385], ["Ga", 0.2528, 0.5029, 0.3387], ["Ga", 0.4953, 0.2498, 0.3371], ["Ga", 0.7493, 0.9991, 0.3358], ["Ga", 0.4978, 0.7479, 0.3388], ["Ga", 0.7508, 0.5008, 0.3371], ["As", 0.125, 0.125, 0.2952], ["As", 0.375, 0.375, 0.2952], ["As", 0.125, 0.625, 0.2952], ["As", 0.375, 0.875, 0.2952], ["As", 0.625, 0.125, 0.2952], ["As", 0.875, 0.375, 0.2952], ["As", 0.625, 0.625, 0.2952], ["As", 0.875, 0.875, 0.2952], ["Ga", 0.0, 0.0, 0.253], ["Ga", 0.25, 0.25, 0.253], ["Ga", 0.0, 0.5, 0.253], ["Ga", 0.25, 0.75, 0.253], ["Ga", 0.5, 0.0, 0.253], ["Ga", 0.75, 0.25, 0.253], ["Ga", 0.5, 0.5, 0.253], ["Ga", 0.75, 0.75, 0.253], ["As", 0.125, 0.375, 0.2109], ["As", 0.375, 0.125, 0.2109], ["As", 0.125, 0.875, 0.2109], ["As", 0.375, 0.625, 0.2109], ["As", 0.625, 0.375, 0.2109], ["As", 0.875, 0.125, 0.2109], ["As", 0.625, 0.875, 0.2109], ["As", 0.875, 0.625, 0.2109], ["Ga", 0.0, 0.25, 0.1687], ["Ga", 0.25, 0.0, 0.1687], ["Ga", 0.0, 0.75, 0.1687], ["Ga", 0.25, 0.5, 0.1687], ["Ga", 0.5, 0.25, 0.1687], ["Ga", 0.75, 0.0, 0.1687], ["Ga", 0.5, 0.75, 0.1687], ["Ga", 0.75, 0.5, 0.1687], ["As", 0.125, 0.125, 0.1265], ["As", 0.375, 0.375, 0.1265], ["As", 0.125, 0.625, 0.1265], ["As", 0.375, 0.875, 0.1265], ["As", 0.625, 0.125, 0.1265], ["As", 0.875, 0.375, 0.1265], ["As", 0.625, 0.625, 0.1265], ["As", 0.875, 0.875, 0.1265], ["Ga", 0.9983, 0.0037, 0.0847], ["Ga", 0.2513, 0.2499, 0.0845], ["Ga", 0.0027, 0.4979, 0.084], ["Ga", 0.2523, 0.7476, 0.0838], ["Ga", 0.5025, 0.9955, 0.0858], ["Ga", 0.7506, 0.2503, 0.0852], ["Ga", 0.4949, 0.5048, 0.0821], ["Ga", 0.7494, 0.7488, 0.0837], ["As", 0.1295, 0.3744, 0.0414], ["As", 0.378, 0.1191, 0.0446], ["As", 0.1252, 0.8797, 0.0439], ["As", 0.3583, 0.6178, 0.0385], ["As", 0.6275, 0.374, 0.0432], ["As", 0.8763, 0.1298, 0.0422], ["As", 0.615, 0.8666, 0.0416], ["As", 0.8769, 0.6239, 0.0414], ["Ga", 0.9936, 0.2639, 0.9986], ["Ga", 0.2603, 0.9919, 0.0022], ["Ga", 0.0032, 0.7552, 0.0025], ["Ga", 0.2043, 0.5105, 0.9879], ["Ga", 0.5185, 0.228, 0.0053], ["Ga", 0.731, 0.0124, 0.0074], ["Ga", 0.469, 0.7569, 0.9985], ["Ga", 0.7584, 0.4878, 0.0004], ["B", 0.2518, 0.8058, 0.6598], ["B", 0.8316, 0.4358, 0.7697], ["B", 0.203, 0.0403, 0.737], ["O", 0.1671, 0.1417, 0.7549], ["O", 0.657, 0.5587, 0.9672], ["O", 0.5588, 0.6413, 0.5735], ["O", 0.4694, 0.8206, 0.5619], ["B", 0.6294, 0.6514, 0.9435], ["B", 0.4426, 0.3245, 0.4668], ["O", 0.722, 0.8239, 0.547], ["O", 0.2464, 0.4428, 0.894], ["O", 0.8077, 0.335, 0.4544], ["O", 0.3308, 0.5015, 0.9545], ["B", 0.1369, 0.5406, 0.8215], ["B", 0.5219, 0.272, 0.7733], ["O", 0.9179, 0.4264, 0.6691], ["B", 0.3815, 0.2655, 0.7161], ["O", 0.8782, 0.878, 0.4343], ["O", 0.8878, 0.3914, 0.9787], ["O", 0.2436, 0.2774, 0.8478], ["O", 0.0692, 0.6715, 0.9061], ["B", 0.2058, 0.3854, 0.8628], ["O", 0.0966, 0.4306, 0.6351], ["O", 0.5629, 0.5983, 0.6429], ["O", 0.3475, 0.9265, 0.9061], ["O", 0.1604, 0.0127, 0.7002], ["B", 0.7597, 0.658, 0.8772], ["O", 0.0014, 0.4024, 0.4668], ["O", 0.5054, 0.6449, 0.83], ["B", 0.0489, 0.9791, 0.6897], ["O", 0.5398, 0.7275, 0.9516], ["O", 0.0678, 0.4809, 0.5669], ["O", 0.4474, 0.3993, 0.9054], ["O", 0.8211, 0.91, 0.6601], ["O", 0.8887, 0.9417, 0.5967], ["B", 0.634, 0.6515, 0.4851], ["O", 0.6643, 0.7616, 0.6209], ["O", 0.3547, 0.7068, 0.7575], ["B", 0.3554, 0.9686, 0.6206], ["O", 0.8665, 0.9011, 0.5051], ["O", 0.3794, 0.9961, 0.5819], ["B", 0.4584, 0.1307, 0.6599], ["O", 0.9132, 0.9455, 0.9041], ["B", 0.6339, 0.5261, 0.7063], ["O", 0.2472, 0.5879, 0.8237], ["O", 0.3453, 0.3575, 0.447], ["Ti", 0.8673, 0.8092, 0.7011], ["B", 0.5241, 0.488, 0.6516], ["Ti", 0.362, 0.6912, 0.8111], ["O", 0.0895, 0.8643, 0.7932], ["O", 0.6054, 0.2627, 0.9168], ["O", 0.7746, 0.1015, 0.8896], ["O", 0.6278, 0.1351, 0.4398], ["B", 0.4112, 0.9414, 0.4788], ["Ti", 0.1513, 0.2358, 0.7991], ["O", 0.1576, 0.7488, 0.7378], ["B", 0.0389, 0.1324, 0.467], ["B", 0.3084, 0.464, 0.5519], ["O", 0.2207, 0.7369, 0.48], ["Ti", 0.224, 0.9412, 0.8079], ["O", 0.5467, 0.4532, 0.6901], ["O", 0.2469, 0.759, 0.9236], ["B", 0.9558, 0.6296, 0.9082], ["O", 0.632, 0.747, 0.7851], ["O", 0.0999, 0.6252, 0.4396], ["O", 0.3598, 0.9352, 0.5149], ["O", 0.6705, 0.5431, 0.5028], ["B", 0.9566, 0.6225, 0.7783], ["O", 0.8631, 0.5508, 0.7723], ["O", 0.9602, 0.7301, 0.7587], ["O", 0.0817, 0.4372, 0.9574], ["O", 0.0918, 0.4052, 0.7063], ["O", 0.7458, 0.5142, 0.6917], ["O", 0.4422, 0.2779, 0.9616], ["O", 0.4104, 0.3945, 0.5545], ["B", 0.9108, 0.1519, 0.8222], ["O", 0.3603, 0.1216, 0.881], ["B", 0.0384, 0.4184, 0.67], ["O", 0.145, 0.1572, 0.4524], ["O", 0.794, 0.1677, 0.8096], ["O", 0.2047, 0.0874, 0.8319], ["B", 0.0475, 0.6988, 0.6482], ["B", 0.6085, 0.1325, 0.6037], ["O", 0.5262, 0.421, 0.4714], ["O", 0.1282, 0.6699, 0.9749], ["B", 0.5945, 0.6686, 0.6113], ["O", 0.2833, 0.3206, 0.7042], ["O", 0.9494, 0.2013, 0.4798], ["Ti", 0.6544, 0.1117, 0.9263], ["O", 0.7804, 0.3788, 0.8012], ["O", 0.5388, 0.7099, 0.5056], ["O", 0.2126, 0.0645, 0.9578], ["O", 0.4701, 0.4142, 0.6256], ["B", 0.6578, 0.7045, 0.7485], ["O", 0.1156, 0.4347, 0.8399], ["O", 0.3514, 0.8679, 0.9753], ["O", 0.4241, 0.2899, 0.7566], ["O", 0.6161, 0.2524, 0.7911], ["B", 0.8365, 0.4393, 0.6983], ["O", 0.6337, 0.2218, 0.5785], ["B", 0.6376, 0.2349, 0.5379], ["B", 0.073, 0.5128, 0.6056], ["B", 0.5258, 0.7247, 0.5453], ["O", 0.6493, 0.3487, 0.5252], ["O", 0.0062, 0.0077, 0.4637], ["B", 0.1486, 0.6995, 0.9352], ["O", 0.7418, 0.7417, 0.4826], ["O", 0.5135, 0.0078, 0.4731], ["O", 0.6324, 0.1259, 0.9833], ["O", 0.7284, 0.7664, 0.7233], ["O", 0.9261, 0.8328, 0.963], ["O", 0.2295, 0.4781, 0.5231], ["B", 0.6192, 0.4368, 0.5006], ["B", 0.9197, 0.3162, 0.4675], ["O", 0.6072, 0.5981, 0.7371], ["O", 0.9946, 0.2243, 0.8066], ["O", 0.8812, 0.6605, 0.8783], ["O", 0.3095, 0.5163, 0.5901], ["B", 0.6161, 0.6797, 0.8193], ["O", 0.1369, 0.7727, 0.6573], ["B", 0.4103, 0.0283, 0.9002], ["O", 0.937, 0.0646, 0.8478], ["O", 0.7726, 0.9777, 0.955], ["B", 0.7765, 0.8214, 0.5115], ["O", 0.9142, 0.5541, 0.9369], ["O", 0.325, 0.8379, 0.8283], ["O", 0.5521, 0.1642, 0.6385], ["B", 0.1195, 0.5265, 0.5333], ["O", 0.2993, 0.8658, 0.6288], ["O", 0.4464, 0.1873, 0.6968], ["B", 0.2431, 0.1497, 0.8706], ["B", 0.8712, 0.9173, 0.9417], ["O", 0.947, 0.7033, 0.671], ["B", 0.1329, 0.6569, 0.477], ["B", 0.4032, 0.9162, 0.552], ["B", 0.7392, 0.2674, 0.8014], ["O", 0.0543, 0.6273, 0.6159], ["O", 0.0515, 0.5971, 0.8008], ["Ti", 0.7322, 0.8888, 0.5966], ["O", 0.616, 0.6413, 0.4419], ["O", 0.2802, 0.9694, 0.7575], ["O", 0.0336, 0.1795, 0.9551], ["O", 0.3792, 0.0456, 0.6512], ["O", 0.1528, 0.1579, 0.8983], ["B", 0.4075, 0.4419, 0.593], ["O", 0.6418, 0.0182, 0.5986], ["O", 0.6331, 0.1397, 0.5136], ["B", 0.9118, 0.9542, 0.6358], ["O", 0.841, 0.378, 0.734], ["O", 0.3173, 0.7762, 0.6926], ["O", 0.6895, 0.674, 0.9085], ["B", 0.3182, 0.8506, 0.9353], ["O", 0.9786, 0.9217, 0.7167], ["B", 0.9126, 0.928, 0.4696], ["B", 0.9673, 0.4622, 0.9567], ["B", 0.4998, 0.3137, 0.9284], ["B", 0.0725, 0.7863, 0.7631], ["B", 0.872, 0.0366, 0.8815], ["B", 0.2766, 0.7472, 0.7298], ["B", 0.1881, 0.3641, 0.7259], ["B", 0.3431, 0.4469, 0.9195], ["O", 0.1878, 0.3636, 0.7663], ["O", 0.4655, 0.2143, 0.4786], ["O", 0.375, 0.8952, 0.4434], ["O", 0.5274, 0.0303, 0.91], ["O", 0.0128, 0.0009, 0.6513], ["O", 0.7157, 0.6512, 0.8391], ["B", 0.1338, 0.1344, 0.9385], ["O", 0.075, 0.6128, 0.5107], ["B", 0.5644, 0.1338, 0.4786]]}, "definitions": "The barrier for holes is the channel's valence edge less the insulator's, and that for electrons is the insulator's conduction edge less the channel's. By our own rule, the glass's valence edge passes over one filled level for every 20 anions, which in oxides usually puts it 0.2 to 0.7 eV under the highest, and with nitrogen can put it further. Its conduction edge passes over up to as many empty levels that are spread over fewer than ten atoms.", "run_times": ["r²SCAN and HSE06 on the channel's crystal in our DFT code (8 atoms): 46 s on 16 vCPUs (Intel Xeon).", "melt, quench and vibrations of the glass with PET-MAD, 6 runs (130 atoms): 2,050 to 2,421 s each on 4 vCPUs (Intel Xeon).", "r²SCAN relaxation of the glass in our DFT code, 6 runs (130 atoms): 234 to 874 s each on 16 vCPUs (AMD EPYC).", "levels of the glass in our DFT code, once with HSE06 and twice with dielectric-dependent PBE0, 6 runs (130 atoms): 256 to 439 s each on 16 vCPUs (AMD EPYC).", "melt and quench of the insulator on the channel with PET-MAD, 10 runs (258 atoms): 998 to 2,113 s each on 16 vCPUs (AMD EPYC, Intel Xeon).", "r²SCAN relaxation of the stack in our DFT code, 10 runs (258 atoms): 257 to 574 s each on 16 vCPUs (AMD EPYC, Intel Xeon)."]}